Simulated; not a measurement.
{"formula": "Mn3O4F2", "space_group": "P2_1/c", "property": "relaxed structure and formation energy", "method": {"name": "r²SCAN+U (U = 1.7 eV on Mn)", "program": "dft", "known_error": "On oxides and halides with a U in our tests, it missed measured formation enthalpies by 0.03 eV per atom and volumes by 1% on average. Its competing phases and elements may have used any of our builds. Put on one zero, their energies agreed within 0.13 meV per atom in nine of ten, but about one magnetic run in fifty ended in another state."}, "notes": ["A learned potential took the relaxation's first steps, and DFT finished it. No distortion of lower symmetry was looked for, except any that an order of spins or orbitals brings, so the crystal may be unstable against one.", "The hull is built from a list of measured and predicted phases of these elements, in the same method. Most of those were relaxed by a learned potential and then loosely by DFT, which in a few left the potential's cell as it was.", "The energies of the metals with a U, and of O₂, F₂ and Cl₂, each have a shift that is fitted to measured formation enthalpies.", "In our tests on fluorides of Cr and Co, the method favoured the metal's higher valence by about 0.2 eV per metal atom, which bears on the energy above the hull.", "A label such as Mn1 counts that element's sites, in the structure's order.", "The formation energy is relative to Mn's fitted energy, O₂'s fitted energy and F₂'s fitted energy.", "In our tests on oxides, the gap in r²SCAN with a U missed measured ones by 0.5 eV on average, and was about as often too wide as too narrow.", "r²SCAN+U can choose the wrong magnetic order, or give one to a crystal that really has none.", "With a U, an order of the d orbitals can distort a crystal far more than it really does."], "caution": "Some of these results are doubtful; see the notes after them.", "structure": {"cell": {"a": 5.478, "b": 13.814, "c": 5.46, "beta": 113.54}, "sites": [["Mn", "4e", 0.2036, 0.175, 0.289], ["Mn", "4e", 0.2513, 0.5004, 0.2514], ["Mn", "4e", 0.2899, 0.674, 0.7083], ["O", "4e", 0.086, 0.0671, 0.4174], ["O", "4e", 0.1283, 0.731, 0.3521], ["O", "4e", 0.3512, 0.2331, 0.6189], ["O", "4e", 0.4141, 0.5659, 0.5912], ["F", "4e", 0.0823, 0.1065, 0.9468], ["F", "4e", 0.4443, 0.6118, 0.0863]], "relaxed_in": "r²SCAN+U (U = 1.7 eV on Mn)", "before_relaxation": {"source": "a calculated one from the Materials Project", "space_group": "Pnnm", "cell": {"a": 4.676, "b": 13.953, "c": 3.038}, "sites": [["Mn", "2a", 0, 0, 0], ["Mn", "4g", 0.0754, 0.3262, 0], ["O", "4g", 0.2388, 0.7669, 0], ["O", "4g", 0.3213, 0.4348, 0], ["F", "4g", 0.3535, 0.1083, 0]]}}, "values": {"formation_energy_eV_per_atom": -2.177, "energy_above_hull_meV_per_atom": 31, "band_gap_eV": 0.49, "gap_is_direct": false, "least_direct_gap_eV": 0.57, "density_g_per_cm3": 4.68, "volume_Å3_per_atom": 10.52, "magnetic_order": "ferromagnetic", "kind_of_order_is_decided_in_this_method": true, "net_moment_μB_per_formula_unit": 11.0, "dimensions_of_bonding": 3, "is_polar": false, "nearest_neighbours_Å": {"Mn–O": 1.84, "Mn–F": 1.96}, "neighbours": {"Mn1": "4 O (2 at 1.84, 1 at 1.87 and 1 at 1.93 Å) and 2 F at 1.96 and 1.97 Å [MnO₄F₂ octahedron, angles 82 to 102°]", "Mn2 and Mn3": "4 O at 1.86 to 1.99 Å and 2 F at 2.08 to 2.25 Å [MnO₄F₂ octahedron, uneven bonds, angles 76 to 106°]", "O1, O2, O3 and O4": "3 Mn at 1.84 to 1.99 Å", "F1 and F2": "3 Mn at 1.96 to 2.25 Å"}, "shortest_distances_of_other_pairs_Å": {"Mn–Mn": 2.97}, "lowest_mixture_of_other_formulas": [{"formula": "MnO2", "space_group": "P4_2/mnm", "share_of_atoms": 0.667, "formation_energy_eV_per_atom": -1.836, "structure_is_from": "the Materials Project"}, {"formula": "MnF2", "space_group": "P4_2/mnm", "share_of_atoms": 0.333, "formation_energy_eV_per_atom": -2.953, "structure_is_from": "the Materials Project"}], "energy_above_that_mixture_meV_per_atom": 31}, "notes_on_the_results": {"notes": ["The crystal's relaxation began in space group Pnnm with 18 atoms in the primitive cell, and didn't keep that symmetry.", "Through its 4 O and 2 F, each Mn shares edges with 2 Mn, and corners with 8 Mn (Mn–O/F–Mn 125 to 137°).", "Another structure of this formula, one from the Materials Project in space group P-1, lies 4 meV per atom above the crystal, which counts as a tie, and its volume is about 3% smaller.", "Occupations of the d shells' natural orbitals, out of 1 for each spin, with U = 1.7 eV on Mn: Mn2, majority 1.00, 0.99 × 2, 0.96, 0.49 and minority 0.25, 0.10, 0.08, 0.06 × 2; Mn1, majority 0.99 × 3, 0.55, 0.54 and minority 0.27, 0.25, 0.13, 0.12, 0.08; Mn3, majority 0.99 × 3, 0.92, 0.50 and minority 0.23, 0.15, 0.09, 0.08, 0.04.", "The electrons with a U may settle in several states, and this is the lowest that a search found in this cell. The orbitals with a U have less symmetry than the starting structure, and the atoms were free to follow.", "The band gap is indirect, from a point near k = (0.33, 0, 0.36) to a point near k = (0.26, 0, 0.17). At their nearest, the two edges' k-points lie 0.28 Å⁻¹ apart. Both edges of the gap belong to the majority spin. The least direct gap within one spin lies at a point near k = (0.29, 0.06, 0.19). Here k is in the reciprocal axes of the conventional cell."]}, "run_times": {"relaxation_and_ground_state": ["The learned potential PET-OMat, first guess at the structure, which DFT may not use (18 atoms): 13 s on 4 vCPUs (AMD EPYC).", "r²SCAN+U single point, 25 runs (spin-polarised): from 10 s (18 atoms, 120 k-points, light settings) to 7.8 min (18 atoms, 480 k-points) on 4 vCPUs, summing to 24 min.", "r²SCAN+U single point, 9 runs (spin-polarised): from 14 s (36 atoms, 60 k-points, light settings) to 3.4 min (72 atoms, 120 k-points) on 16 vCPUs, summing to 11 min.", "r²SCAN+U single point (72 atoms, 54 k-points, spin-polarised, light settings): 5 s on one H100 GPU.", "r²SCAN+U search for the lowest filling of the orbitals, 2 runs (spin-polarised, light settings): 8 s (18 atoms, 18 k-points) and 67 s (72 atoms, 4 k-points) on 4 vCPUs (AMD EPYC).", "r²SCAN+U relaxation (18 atoms, 200 k-points, spin-polarised, 6 steps): 71 s on 4 vCPUs (Intel Xeon 6975P-C).", "r²SCAN+U relaxation, 5 runs (spin-polarised): from 51 s (18 atoms, 192 k-points, 5 steps) to 5.7 min (72 atoms, 56 k-points, 2 steps) on 16 vCPUs (AMD EPYC), summing to 13 min.", "r²SCAN+U relaxation, 2 runs (72 atoms, spin-polarised): 6 s (56 k-points, 2 steps) and 20 s (36 k-points, 12 steps) on one H100 GPU.", "r²SCAN+U single point with band energies (36 atoms, 96 k-points, bands at 149 k-points, spin-polarised): 90 s on 16 vCPUs (Intel Xeon).", "r²SCAN+U single point with band energies (36 atoms, 96 k-points, bands at 21 k-points, spin-polarised): 1.8 min on 4 vCPUs (AMD EPYC).", "Together these used 8.5 vCPU-hours and 32 s of an H100."]}}